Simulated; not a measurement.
{"material": "amorphous Nd₀.₈B₀.₂O₁.₂₉N₀.₁₄ on Ge", "family": "amorphous insulators on silicon, germanium and other cubic channels", "design": {"channel": "Ge", "host": "Nd", "guest": "B", "share": 0.2, "nitrogen": 0.1}, "what": "one periodic stack of amorphous Nd₀.₈B₀.₂O₁.₂₉N₀.₁₄ and Ge(001), with two interfaces", "formula": "Nd40B10Ge88N8O79", "method": "A stack is periodic, with two abrupt interfaces on Ge(001), and has no native oxide, interlayer, hydrogen or fixed charge. The insulator has just enough extra anions to take the electrons of the faces' cut bonds. The insulator was melted and quenched between the faces by the learned potential PET-MAD, with every mass set to 25 u, under restraints that keep the channel whole, its back bonds free of anions, the anions apart and the film unpolarised. Then r²SCAN relaxed it for up to about eight steps at one k-point, with the channel's inner planes held, and lined up the two sides by the potentials at their atoms. The insulator's edges are medians over 6 cells of the glass alone, which PET-MAD quenched and r²SCAN relaxed. They are from PBE0 with 1/ε∞ of exact exchange, in one snapshot of PET-MAD's zero-point and 300 K vibrations. The channel's edges are HSE06's at r²SCAN's lattice, with the valence edge raised as spin–orbit coupling raises r²SCAN's. The code is our DFT code, but for the channel's lattice and spin–orbit shift and the glass's ε∞, which are VASP's.", "check_against_measurements": {"summary": "This method failed its check, against internal photoemission from one group on 12 channels and photoemission from seven groups on silicon. Between channels, a change in the insulator's conduction edge over the channel's valence edge was 0.68 eV off (root mean square), where 0.5 was allowed and predicting no change gives 0.70. A change of insulator was 0.69 eV off for electrons, against 0.64, and 0.87 for holes, against 0.92. Without silica, both were about twice as far off as predicting no change. Against internal photoemission, the conduction edges of insulators other than silica lay 0.5 eV too low on silicon, on average, and 0.5 eV too high on germanium. Barriers for holes were 0.7 eV too high on average, and Al₂O₃'s and HfO₂'s on silicon 0.9 to 2.3 eV too high. Nine of the alloy channels weren't compared, SiGe among them. The channel's gap, which the barrier for electrons subtracts, is unchecked, as are the density, the permittivity and the bonds.", "properties": {}}, "known_limit": "Where our DFT code holds a lanthanide's 4f shell in the core, it uses pslibrary's PAW files with an added f projector. That projector was set by agreement with VASP, so a repeat in VASP isn't wholly independent.", "caveats": ["The potential feels no long-range field, and it sets where the ions near the interface end up, and so the interface's dipole. Melting eight pairs again in r²SCAN moved their mean barriers by up to 0.7 eV, and the standard errors leave that out.", "A stack has a gap if r²SCAN gives it over 0.3 eV at its one k-point. The others are averaged in, and the mean is unsound if they are the majority.", "The learned potential treated Nd as La. DFT has Nd with its 4f shell in the core, so the edges leave out any 4f levels.", "By our own rule, a cell is partly crystallised if its cations' strongest Bragg peak is over half a perfect crystal's. Glassy ones have 0.15 to 0.4 of it, and some lie between.", "The hybrid's gaps of these glasses can miss those of real films by about 2 eV either way. Silica's is 9.9 eV against a measured 8.9 (Afanas'ev and Stesmans, 2000)."], "this_stack": {"electron_barrier_ev": null, "hole_barrier_ev": null, "r2scan_gap_at_one_k_point_ev": 0.126}, "mean_of_all_stacks": {"electron_barrier_ev": null, "hole_barrier_ev": null, "percent_with_a_gap": 40.0}, "partly_crystallised": false, "strongest_bragg_peak_of_the_cations": 0.239, "mean_atom_of_the_channel_faces": {"bonds_to_insulator_anions": 1.875, "bonds_to_insulator_cations": 0.0, "bonds_along_the_face": 0.125, "share_with_under_four_bonds": 0.0}, "largest_force_left_ev_angstrom": 0.162, "quench_ps": 14.1, "structure_from_learned_potential": {"lattice_angstrom": [[11.361, 0.0, 0.0], [0.0, 11.361, 0.0], [0.0, 0.0, 33.44]], "sites_fractional": [["Ge", 0.0242, 0.0147, 0.4243], ["Ge", 0.2296, 0.217, 0.4232], ["Ge", 0.9856, 0.4634, 0.4325], ["Ge", 0.2663, 0.7676, 0.4222], ["Ge", 0.4851, 0.9938, 0.4199], ["Ge", 0.7721, 0.2781, 0.4257], ["Ge", 0.5479, 0.5456, 0.4227], ["Ge", 0.7156, 0.6993, 0.4247], ["Ge", 0.1225, 0.3678, 0.3843], ["Ge", 0.3724, 0.1256, 0.3773], ["Ge", 0.1249, 0.8756, 0.3796], ["Ge", 0.3807, 0.6224, 0.3834], ["Ge", 0.6221, 0.3751, 0.3831], ["Ge", 0.8801, 0.1288, 0.3844], ["Ge", 0.6333, 0.8693, 0.3849], ["Ge", 0.8862, 0.617, 0.3873], ["Ge", 0.9992, 0.2506, 0.3396], ["Ge", 0.2484, 0.9984, 0.3376], ["Ge", 0.9969, 0.7479, 0.3409], ["Ge", 0.2487, 0.4973, 0.3423], ["Ge", 0.5002, 0.2531, 0.3392], ["Ge", 0.7529, 0.0016, 0.3423], ["Ge", 0.5009, 0.7528, 0.3402], ["Ge", 0.7549, 0.5001, 0.3415], ["Ge", 0.125, 0.125, 0.2973], ["Ge", 0.375, 0.375, 0.2973], ["Ge", 0.125, 0.625, 0.2973], ["Ge", 0.375, 0.875, 0.2973], ["Ge", 0.625, 0.125, 0.2973], ["Ge", 0.875, 0.375, 0.2973], ["Ge", 0.625, 0.625, 0.2973], ["Ge", 0.875, 0.875, 0.2973], ["Ge", 0.0, 0.0, 0.2548], ["Ge", 0.25, 0.25, 0.2548], ["Ge", 0.0, 0.5, 0.2548], ["Ge", 0.25, 0.75, 0.2548], ["Ge", 0.5, 0.0, 0.2548], ["Ge", 0.75, 0.25, 0.2548], ["Ge", 0.5, 0.5, 0.2548], ["Ge", 0.75, 0.75, 0.2548], ["Ge", 0.125, 0.375, 0.2123], ["Ge", 0.375, 0.125, 0.2123], ["Ge", 0.125, 0.875, 0.2123], ["Ge", 0.375, 0.625, 0.2123], ["Ge", 0.625, 0.375, 0.2123], ["Ge", 0.875, 0.125, 0.2123], ["Ge", 0.625, 0.875, 0.2123], ["Ge", 0.875, 0.625, 0.2123], ["Ge", 0.0, 0.25, 0.1699], ["Ge", 0.25, 0.0, 0.1699], ["Ge", 0.0, 0.75, 0.1699], ["Ge", 0.25, 0.5, 0.1699], ["Ge", 0.5, 0.25, 0.1699], ["Ge", 0.75, 0.0, 0.1699], ["Ge", 0.5, 0.75, 0.1699], ["Ge", 0.75, 0.5, 0.1699], ["Ge", 0.125, 0.125, 0.1274], ["Ge", 0.375, 0.375, 0.1274], ["Ge", 0.125, 0.625, 0.1274], ["Ge", 0.375, 0.875, 0.1274], ["Ge", 0.625, 0.125, 0.1274], ["Ge", 0.875, 0.375, 0.1274], ["Ge", 0.625, 0.625, 0.1274], ["Ge", 0.875, 0.875, 0.1274], ["Ge", 0.0007, 0.9962, 0.0826], ["Ge", 0.2534, 0.2485, 0.0847], ["Ge", 0.0084, 0.4971, 0.0808], ["Ge", 0.2577, 0.7418, 0.083], ["Ge", 0.5002, 0.9951, 0.0864], ["Ge", 0.7601, 0.2446, 0.0839], ["Ge", 0.5047, 0.4979, 0.0856], ["Ge", 0.7565, 0.7482, 0.0841], ["Ge", 0.1497, 0.3748, 0.0367], ["Ge", 0.3825, 0.123, 0.0447], ["Ge", 0.1259, 0.8635, 0.0421], ["Ge", 0.3926, 0.6173, 0.0383], ["Ge", 0.6339, 0.3745, 0.0454], ["Ge", 0.8837, 0.1254, 0.0363], ["Ge", 0.6275, 0.876, 0.0441], ["Ge", 0.8862, 0.6319, 0.039], ["Ge", 0.0424, 0.2313, 0.9942], ["Ge", 0.2427, 0.0067, 0.0053], ["Ge", 0.0194, 0.7404, 0.9916], ["Ge", 0.3262, 0.45, 0.9935], ["Ge", 0.519, 0.2399, 0.0047], ["Ge", 0.711, 0.0303, 0.0016], ["Ge", 0.5412, 0.7294, 0.9968], ["Ge", 0.7479, 0.5084, 0.0028], ["O", 0.8116, 0.004, 0.665], ["O", 0.2629, 0.3952, 0.8671], ["O", 0.143, 0.1105, 0.9795], ["O", 0.3262, 0.1854, 0.8119], ["Nd", 0.8768, 0.8573, 0.5181], ["B", 0.9809, 0.0979, 0.8577], ["B", 0.8535, 0.8365, 0.8096], ["Nd", 0.2682, 0.9524, 0.4949], ["O", 0.8662, 0.3421, 0.6555], ["O", 0.4982, 0.2242, 0.542], ["O", 0.2201, 0.7617, 0.4716], ["Nd", 0.3394, 0.5681, 0.8259], ["Nd", 0.8501, 0.467, 0.519], ["O", 0.816, 0.6986, 0.6559], ["O", 0.8342, 0.1077, 0.7465], ["O", 0.731, 0.3518, 0.5733], ["Nd", 0.0313, 0.5928, 0.781], ["Nd", 0.6502, 0.0888, 0.7104], ["O", 0.1004, 0.3496, 0.6856], ["O", 0.9971, 0.8333, 0.95], ["O", 0.307, 0.5115, 0.9451], ["O", 0.9163, 0.3998, 0.7969], ["O", 0.5957, 0.0048, 0.6016], ["N", 0.8343, 0.4152, 0.441], ["O", 0.0818, 0.1976, 0.7548], ["Nd", 0.4949, 0.6715, 0.7367], ["O", 0.0967, 0.0861, 0.8427], ["N", 0.9312, 0.7917, 0.7856], ["O", 0.3727, 0.1172, 0.9043], ["O", 0.1721, 0.7267, 0.8191], ["B", 0.9064, 0.4139, 0.8385], ["O", 0.3016, 0.429, 0.6361], ["O", 0.6192, 0.3436, 0.9128], ["N", 0.6171, 0.1429, 0.9757], ["O", 0.7246, 0.9342, 0.9598], ["O", 0.6842, 0.8375, 0.545], ["Nd", 0.1182, 0.4626, 0.9165], ["N", 0.1367, 0.1077, 0.448], ["O", 0.9592, 0.9058, 0.706], ["Nd", 0.4212, 0.5995, 0.6324], ["O", 0.7807, 0.8981, 0.8304], ["O", 0.5156, 0.5283, 0.6881], ["B", 0.1892, 0.7471, 0.8586], ["O", 0.8022, 0.4447, 0.9586], ["N", 0.0733, 0.625, 0.7158], ["O", 0.9705, 0.486, 0.5784], ["O", 0.7316, 0.7307, 0.8895], ["Nd", 0.4038, 0.2677, 0.6033], ["O", 0.714, 0.2144, 0.4735], ["O", 0.5265, 0.7877, 0.6565], ["O", 0.6742, 0.672, 0.7792], ["O", 0.9044, 0.9253, 0.5851], ["O", 0.2765, 0.1109, 0.63], ["Nd", 0.4627, 0.2817, 0.77], ["O", 0.0166, 0.2897, 0.946], ["O", 0.2222, 0.8515, 0.8773], ["O", 0.2926, 0.9363, 0.9605], ["Nd", 0.4072, 0.9199, 0.6125], ["O", 0.0053, 0.0847, 0.6715], ["O", 0.6604, 0.3039, 0.7388], ["N", 0.8202, 0.5212, 0.7248], ["O", 0.1987, 0.4669, 0.781], ["O", 0.3832, 0.8778, 0.4337], ["Nd", 0.3689, 0.979, 0.8013], ["O", 0.4586, 0.7181, 0.5795], ["Nd", 0.7019, 0.4646, 0.7857], ["O", 0.5216, 0.954, 0.8511], ["Nd", 0.1087, 0.236, 0.516], ["Nd", 0.8065, 0.1894, 0.6124], ["B", 0.9979, 0.6056, 0.5735], ["O", 0.8008, 0.4457, 0.8547], ["B", 0.6484, 0.4397, 0.577], ["O", 0.3453, 0.2786, 0.7136], ["O", 0.4674, 0.971, 0.685], ["O", 0.5308, 0.075, 0.7718], ["Nd", 0.8034, 0.7396, 0.7246], ["Nd", 0.5871, 0.0312, 0.5336], ["O", 0.2073, 0.971, 0.7462], ["Nd", 0.6709, 0.5437, 0.9079], ["Nd", 0.2533, 0.4671, 0.7095], ["O", 0.4061, 0.939, 0.5424], ["O", 0.3209, 0.6691, 0.6981], ["O", 0.4214, 0.7637, 0.7957], ["O", 0.6953, 0.0833, 0.8929], ["Nd", 0.5946, 0.7628, 0.8367], ["O", 0.9542, 0.9334, 0.4612], ["O", 0.2932, 0.2778, 0.4673], ["O", 0.0076, 0.2069, 0.5868], ["Nd", 0.5272, 0.9911, 0.9219], ["Nd", 0.4423, 0.2982, 0.884], ["O", 0.9388, 0.6647, 0.5443], ["O", 0.4879, 0.0693, 0.4663], ["Nd", 0.0031, 0.0168, 0.772], ["B", 0.806, 0.1813, 0.5021], ["Nd", 0.1101, 0.3627, 0.6136], ["O", 0.7356, 0.7191, 0.4764], ["O", 0.5594, 0.4385, 0.6052], ["Nd", 0.083, 0.0198, 0.6008], ["O", 0.4207, 0.3304, 0.9745], ["B", 0.9241, 0.9981, 0.6816], ["B", 0.5366, 0.873, 0.6857], ["O", 0.642, 0.2142, 0.6556], ["O", 0.4676, 0.4966, 0.7754], ["Nd", 0.9443, 0.5478, 0.6655], ["N", 0.1983, 0.8349, 0.6289], ["O", 0.1356, 0.0396, 0.5355], ["N", 0.0814, 0.6489, 0.6026], ["O", 0.1116, 0.6301, 0.9702], ["Nd", 0.8421, 0.8897, 0.9088], ["O", 0.2394, 0.303, 0.564], ["O", 0.5159, 0.5068, 0.4732], ["O", 0.4875, 0.7778, 0.9496], ["O", 0.6609, 0.5339, 0.5505], ["Nd", 0.4897, 0.2943, 0.4821], ["Nd", 0.738, 0.8495, 0.6156], ["Nd", 0.7768, 0.2432, 0.928], ["O", 0.6228, 0.8575, 0.7148], ["Nd", 0.1713, 0.8019, 0.7039], ["Nd", 0.6672, 0.406, 0.6768], ["O", 0.9634, 0.068, 0.897], ["Nd", 0.2163, 0.1405, 0.6992], ["O", 0.7901, 0.0804, 0.5227], ["O", 0.6422, 0.614, 0.98], ["Nd", 0.1495, 0.2884, 0.8155], ["Nd", 0.681, 0.1054, 0.8244], ["Nd", 0.1828, 0.0423, 0.9091], ["O", 0.0093, 0.4065, 0.8599], ["Nd", 0.5566, 0.6896, 0.5236], ["B", 0.1396, 0.7443, 0.614], ["O", 0.5785, 0.2817, 0.8288], ["O", 0.5156, 0.5824, 0.8627], ["O", 0.0383, 0.4639, 0.4817], ["O", 0.8979, 0.1335, 0.8314], ["O", 0.8977, 0.2557, 0.5068], ["Nd", 0.9218, 0.29, 0.7245], ["O", 0.1941, 0.6461, 0.8833], ["Nd", 0.2798, 0.7288, 0.9419]]}, "structure_after_r2scan": {"lattice_angstrom": [[11.361, 0.0, 0.0], [0.0, 11.361, 0.0], [0.0, 0.0, 33.44]], "sites_fractional": [["Ge", 0.0194, 0.0171, 0.4294], ["Ge", 0.2253, 0.2178, 0.4275], ["Ge", 0.978, 0.4771, 0.4297], ["Ge", 0.2635, 0.7766, 0.4246], ["Ge", 0.4865, 0.9999, 0.4207], ["Ge", 0.77, 0.2771, 0.4285], ["Ge", 0.5432, 0.5383, 0.4258], ["Ge", 0.7163, 0.6863, 0.4279], ["Ge", 0.1227, 0.3711, 0.3854], ["Ge", 0.369, 0.1307, 0.3786], ["Ge", 0.1188, 0.8787, 0.3818], ["Ge", 0.3777, 0.6246, 0.3862], ["Ge", 0.6209, 0.3735, 0.3841], ["Ge", 0.8781, 0.1277, 0.3862], ["Ge", 0.6367, 0.8686, 0.3881], ["Ge", 0.8767, 0.6199, 0.3828], ["Ge", 0.999, 0.2504, 0.3413], ["Ge", 0.2464, 0.9982, 0.3393], ["Ge", 0.9976, 0.7496, 0.3404], ["Ge", 0.2502, 0.4989, 0.3428], ["Ge", 0.4995, 0.253, 0.3394], ["Ge", 0.7526, 1.0, 0.343], ["Ge", 0.501, 0.7535, 0.3425], ["Ge", 0.7503, 0.4964, 0.3408], ["Ge", 0.125, 0.125, 0.2973], ["Ge", 0.375, 0.375, 0.2973], ["Ge", 0.125, 0.625, 0.2973], ["Ge", 0.375, 0.875, 0.2973], ["Ge", 0.625, 0.125, 0.2973], ["Ge", 0.875, 0.375, 0.2973], ["Ge", 0.625, 0.625, 0.2973], ["Ge", 0.875, 0.875, 0.2973], ["Ge", 0.0, 0.0, 0.2548], ["Ge", 0.25, 0.25, 0.2548], ["Ge", 0.0, 0.5, 0.2548], ["Ge", 0.25, 0.75, 0.2548], ["Ge", 0.5, 0.0, 0.2548], ["Ge", 0.75, 0.25, 0.2548], ["Ge", 0.5, 0.5, 0.2548], ["Ge", 0.75, 0.75, 0.2548], ["Ge", 0.125, 0.375, 0.2123], ["Ge", 0.375, 0.125, 0.2123], ["Ge", 0.125, 0.875, 0.2123], ["Ge", 0.375, 0.625, 0.2123], ["Ge", 0.625, 0.375, 0.2123], ["Ge", 0.875, 0.125, 0.2123], ["Ge", 0.625, 0.875, 0.2123], ["Ge", 0.875, 0.625, 0.2123], ["Ge", 0.0, 0.25, 0.1699], ["Ge", 0.25, 0.0, 0.1699], ["Ge", 0.0, 0.75, 0.1699], ["Ge", 0.25, 0.5, 0.1699], ["Ge", 0.5, 0.25, 0.1699], ["Ge", 0.75, 0.0, 0.1699], ["Ge", 0.5, 0.75, 0.1699], ["Ge", 0.75, 0.5, 0.1699], ["Ge", 0.125, 0.125, 0.1274], ["Ge", 0.375, 0.375, 0.1274], ["Ge", 0.125, 0.625, 0.1274], ["Ge", 0.375, 0.875, 0.1274], ["Ge", 0.625, 0.125, 0.1274], ["Ge", 0.875, 0.375, 0.1274], ["Ge", 0.625, 0.625, 0.1274], ["Ge", 0.875, 0.875, 0.1274], ["Ge", 0.9937, 0.0034, 0.0836], ["Ge", 0.2509, 0.2477, 0.0851], ["Ge", 0.0037, 0.4983, 0.0812], ["Ge", 0.2524, 0.7461, 0.0831], ["Ge", 0.4978, 0.9945, 0.0861], ["Ge", 0.7571, 0.2485, 0.0835], ["Ge", 0.5017, 0.5013, 0.0858], ["Ge", 0.7547, 0.7483, 0.0839], ["Ge", 0.1403, 0.3722, 0.038], ["Ge", 0.3732, 0.1169, 0.0442], ["Ge", 0.1139, 0.8691, 0.0445], ["Ge", 0.3865, 0.6214, 0.039], ["Ge", 0.6267, 0.3759, 0.0452], ["Ge", 0.875, 0.1269, 0.0344], ["Ge", 0.6238, 0.8744, 0.0433], ["Ge", 0.8781, 0.6278, 0.0379], ["Ge", 0.0382, 0.2319, 0.9925], ["Ge", 0.2278, 0.0036, 0.0041], ["Ge", 0.0087, 0.7492, 0.9943], ["Ge", 0.3095, 0.4552, 0.9968], ["Ge", 0.5061, 0.2412, 0.0068], ["Ge", 0.6977, 0.0317, 0.9998], ["Ge", 0.533, 0.7318, 0.9954], ["Ge", 0.733, 0.5107, 0.9998], ["O", 0.8316, 0.0226, 0.6549], ["O", 0.266, 0.3849, 0.8637], ["O", 0.1348, 0.1095, 0.9773], ["O", 0.3396, 0.1897, 0.8094], ["Nd", 0.8966, 0.8214, 0.5175], ["B", 0.9885, 0.0762, 0.851], ["B", 0.8497, 0.8387, 0.8067], ["Nd", 0.2943, 0.9606, 0.496], ["O", 0.8617, 0.3467, 0.6555], ["O", 0.5021, 0.205, 0.5463], ["O", 0.2172, 0.7843, 0.474], ["Nd", 0.3337, 0.5721, 0.8206], ["Nd", 0.8482, 0.4785, 0.5163], ["O", 0.8169, 0.7028, 0.6539], ["O", 0.8401, 0.113, 0.7385], ["O", 0.7407, 0.3688, 0.5736], ["Nd", 0.0215, 0.5967, 0.7769], ["Nd", 0.6598, 0.0943, 0.7028], ["O", 0.0858, 0.374, 0.6825], ["O", 0.9555, 0.8299, 0.9541], ["O", 0.2871, 0.5108, 0.9487], ["O", 0.9133, 0.3932, 0.7935], ["O", 0.6035, 0.9851, 0.601], ["N", 0.8361, 0.4131, 0.4413], ["O", 0.0882, 0.1979, 0.7503], ["Nd", 0.4927, 0.6758, 0.7339], ["O", 0.1066, 0.0937, 0.8406], ["N", 0.9276, 0.7997, 0.7816], ["O", 0.366, 0.1046, 0.9024], ["O", 0.1603, 0.7162, 0.8198], ["B", 0.9034, 0.4154, 0.8347], ["O", 0.3171, 0.4168, 0.6399], ["O", 0.5944, 0.3465, 0.9081], ["N", 0.6032, 0.1475, 0.9754], ["O", 0.7056, 0.9402, 0.9573], ["O", 0.708, 0.8391, 0.5417], ["Nd", 0.1282, 0.4447, 0.9085], ["N", 0.1353, 0.1071, 0.4517], ["O", 0.942, 0.9029, 0.7024], ["Nd", 0.4281, 0.5914, 0.6365], ["O", 0.7707, 0.8853, 0.8296], ["O", 0.5535, 0.5517, 0.6861], ["B", 0.1771, 0.7331, 0.8592], ["O", 0.7807, 0.4444, 0.9556], ["N", 0.0686, 0.6376, 0.7139], ["O", 0.001, 0.4553, 0.5656], ["O", 0.7068, 0.7372, 0.8903], ["Nd", 0.4179, 0.2572, 0.6074], ["O", 0.7153, 0.2232, 0.4783], ["O", 0.4742, 0.7921, 0.6677], ["O", 0.6675, 0.6738, 0.7747], ["O", 0.9319, 0.9057, 0.5791], ["O", 0.29, 0.0929, 0.6291], ["Nd", 0.477, 0.2819, 0.7649], ["O", 0.0173, 0.2958, 0.9456], ["O", 0.2009, 0.8362, 0.8806], ["O", 0.2656, 0.9224, 0.9609], ["Nd", 0.4177, 0.9086, 0.6109], ["O", 0.0359, 0.0627, 0.6709], ["O", 0.6639, 0.3061, 0.7324], ["N", 0.8348, 0.5235, 0.7267], ["O", 0.1865, 0.4689, 0.7804], ["O", 0.3809, 0.8866, 0.4319], ["Nd", 0.382, 0.9841, 0.7936], ["O", 0.4863, 0.7185, 0.5884], ["Nd", 0.708, 0.4711, 0.7792], ["O", 0.5212, 0.9543, 0.8462], ["Nd", 0.1138, 0.2279, 0.5233], ["Nd", 0.8178, 0.2049, 0.6069], ["B", 0.0146, 0.5754, 0.5711], ["O", 0.8011, 0.468, 0.8484], ["B", 0.6514, 0.4506, 0.5762], ["O", 0.34, 0.273, 0.7157], ["O", 0.4794, 0.9945, 0.6816], ["O", 0.5431, 0.074, 0.7656], ["Nd", 0.8006, 0.7423, 0.7214], ["Nd", 0.6031, 0.0264, 0.535], ["O", 0.22, 0.9629, 0.7408], ["Nd", 0.662, 0.5434, 0.9013], ["Nd", 0.245, 0.4565, 0.7116], ["O", 0.4388, 0.9001, 0.5365], ["O", 0.3179, 0.6418, 0.6981], ["O", 0.4142, 0.7647, 0.793], ["O", 0.6914, 0.0831, 0.8901], ["Nd", 0.5893, 0.7607, 0.8323], ["O", 0.9397, 0.9428, 0.4655], ["O", 0.2921, 0.2738, 0.4715], ["O", 0.0228, 0.1997, 0.5891], ["Nd", 0.5243, 0.9858, 0.916], ["Nd", 0.4361, 0.273, 0.8714], ["O", 0.9432, 0.6462, 0.5486], ["O", 0.4884, 0.0707, 0.4685], ["Nd", 0.0021, 0.0146, 0.7624], ["B", 0.8076, 0.2055, 0.5087], ["Nd", 0.1298, 0.3694, 0.6128], ["O", 0.7568, 0.6859, 0.4786], ["O", 0.5611, 0.442, 0.604], ["Nd", 0.0968, 0.0107, 0.601], ["O", 0.4036, 0.3358, 0.9809], ["B", 0.9339, 0.9972, 0.6767], ["B", 0.5282, 0.8861, 0.686], ["O", 0.6297, 0.2169, 0.648], ["O", 0.4573, 0.4932, 0.7709], ["Nd", 0.9469, 0.5482, 0.6668], ["N", 0.2015, 0.8115, 0.6243], ["O", 0.1695, 0.0415, 0.5391], ["N", 0.0933, 0.611, 0.6035], ["O", 0.1172, 0.6548, 0.9754], ["Nd", 0.8257, 0.8906, 0.9069], ["O", 0.2553, 0.3001, 0.5657], ["O", 0.5159, 0.495, 0.4755], ["O", 0.4734, 0.7878, 0.9507], ["O", 0.661, 0.5426, 0.5494], ["Nd", 0.4855, 0.2882, 0.4884], ["Nd", 0.7655, 0.8558, 0.6125], ["Nd", 0.7414, 0.2462, 0.9282], ["O", 0.6307, 0.8662, 0.7079], ["Nd", 0.1829, 0.7912, 0.6984], ["Nd", 0.6703, 0.4017, 0.6708], ["O", 0.9687, 0.0363, 0.8894], ["Nd", 0.2296, 0.1232, 0.6971], ["O", 0.783, 0.128, 0.5383], ["O", 0.6285, 0.6151, 0.9768], ["Nd", 0.1529, 0.2835, 0.8104], ["Nd", 0.6854, 0.0939, 0.8198], ["Nd", 0.177, 0.028, 0.9065], ["O", 0.0015, 0.3918, 0.8573], ["Nd", 0.5599, 0.7058, 0.5288], ["B", 0.1456, 0.7154, 0.6119], ["O", 0.5903, 0.2696, 0.8239], ["O", 0.5068, 0.5903, 0.8595], ["O", 0.0245, 0.5192, 0.4763], ["O", 0.904, 0.0931, 0.8227], ["O", 0.9073, 0.2698, 0.5068], ["Nd", 0.924, 0.2981, 0.724], ["O", 0.192, 0.6298, 0.8824], ["Nd", 0.2734, 0.7216, 0.9393]]}, "definitions": "The barrier for holes is the channel's valence edge less the insulator's, and that for electrons is the insulator's conduction edge less the channel's. By our own rule, the glass's valence edge passes over one filled level for every 20 anions, which in oxides usually puts it 0.2 to 0.7 eV under the highest, and with nitrogen can put it further. Its conduction edge passes over up to as many empty levels that are spread over fewer than ten atoms.", "notes_on_the_results": {"why_null": "Most of this design's stacks have no gap, so charge can cross their interfaces and pin the line-up. The mean barriers are left null, as are those of each stack with no gap."}, "run_times": ["r²SCAN and HSE06 on the channel's crystal in our DFT code (8 atoms): 44 s on 16 vCPUs (Intel Xeon).", "melt, quench and vibrations of the glass with PET-MAD, 6 runs (97 atoms): 2,103 to 2,164 s each on 4 vCPUs (AMD EPYC).", "r²SCAN relaxation of the glass in our DFT code, 6 runs (97 atoms): 288 to 795 s each on 16 vCPUs (AMD EPYC).", "levels of the glass in our DFT code, once with HSE06 and twice with dielectric-dependent PBE0, 6 runs (97 atoms): 206 to 403 s each on 16 vCPUs (AMD EPYC, Intel Xeon).", "melt and quench of the insulator on the channel with PET-MAD, 10 runs (225 atoms): 506 to 1,384 s each on 16 vCPUs (AMD EPYC, Intel Xeon).", "r²SCAN relaxation of the stack in our DFT code, 10 runs (225 atoms): 424 to 738 s each on 16 vCPUs (AMD EPYC)."]}